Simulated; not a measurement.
{"formula": "Ba2LuSbO6", "space_group": "Fm-3m", "property": "band gap under pressure", "method": {"name": "r²SCAN, from cells of slightly less and more volume with the shape and atoms relaxed, at 0 K", "program": "dft", "known_error": "In our tests of r²SCAN on nine mostly stiff crystals without moments, the gap's dE/d ln V was on average 1.0 eV from the measured one and its dE/dP 7 meV per GPa, though a soft crystal's error per GPa can be many times that."}, "notes": ["The slopes leave out spin–orbit coupling, which can change them.", "The remaining notes are on the crystal's structure and ground state.", "The gap in r²SCAN is typically 20 to 30% too narrow, by our tests."], "caution": "The crystal's structure or ground state is in some doubt; see the notes after the results.", "values": {"gap_slope_with_pressure_meV_per_GPa": 79.2, "gap_slope_with_log_volume_eV": -11.8, "least_direct_gap_slope_with_log_volume_eV": -11.8, "hydrostatic_bulk_modulus_GPa": 149}, "structure": {"cell": {"a": 8.365}, "sites": [["Ba", "8c", 0.25, 0.25, 0.25], ["Lu", "4a", 0, 0, 0], ["Sb", "4b", 0.5, 0.5, 0.5], ["O", "24e", 0.2617, 0, 0]], "relaxed_in": "r²SCAN", "starting_structure": "a calculated one from the Materials Project"}, "ground_state": {"method": "r²SCAN", "program": "dft", "energy_above_hull_meV_per_atom": 0, "band_gap_eV": 4.4, "band_gap_with_spin_orbit_eV": 4.34, "magnetic_order": "none"}, "notes_on_the_results": {"notes": ["With 2% less and more volume (steps of 0.02 in ln V), and the shape and atoms relaxed, the pressure changes by +3.12 and −2.85 GPa, which is a bulk modulus of 149 GPa.", "The r²SCAN gap changes by +240 meV when squeezed and by −233 meV when stretched, so dE/d ln V is −11.82 eV and dE/dP is 79.2 meV per GPa.", "The gap stays direct, so the least direct gap has nearly the same slope.", "The remaining notes are on the crystal's structure and ground state.", "Learned potentials relaxed some other structures of this formula and put them higher, and DFT didn't calculate them, so one may still be lower."]}, "run_times": {"this_property": ["r²SCAN relaxation in a fixed cell, 3 runs (10 atoms, 7×7×7 k-mesh): from 13 s (1 step) to 19 s (3 steps) on 4 vCPUs (AMD EPYC), summing to 50 s.", "r²SCAN single point with band energies, 3 runs (10 atoms, 4×4×4 k-mesh, bands at 22 k-points): 7 to 10 s each on 4 vCPUs (AMD EPYC), summing to 25 s.", "Together these used 5.0 vCPU-minutes."]}}